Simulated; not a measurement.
{"formula": "MgIn3Ga3", "space_group": "R-3", "property": "Bader charges", "method": {"name": "r²SCAN, with Bader's analysis of the density", "program": "our DFT code", "known_error": "In our tests on over 100 crystals, our DFT code's and VASP's mean charges of an element differed by 0.01 e in the median, and by about 0.3 e at most, in perchlorates, where our DFT code's match a calculation with all the electrons."}, "notes": ["A Bader charge is not an oxidation state: in a salt it's usually smaller, and in an alloy it also counts how the atoms share the space.", "Our own script averages the atoms' charges, and gives any maximum of the density on a bond between two like atoms of a non-metal or metalloid to those atoms.", "Electrons between the atoms, as in an electride, count as an atom's unless the density has a maximum there."], "structure": {"cell": {"a": 8.297, "c": 15.273}, "sites": [["Mg", "6c", 0, 0, 0.2435], ["In", "18f", 0.0362, 0.2412, 0.4139], ["Ga", "18f", 0.0541, 0.2255, 0.9162]], "relaxed_in": "r²SCAN", "starting_structure": "a calculated one from the Alexandria database"}, "values": {"mean_charges_e": {"Mg": 1.48, "In": -0.18, "Ga": -0.32}, "mean_basin_volumes_Å3": {"Mg": 7.7, "In": 25.9, "Ga": 22.2}}, "ground_state": {"method": "r²SCAN", "program": "our DFT code", "energy_above_hull_meV_per_atom": 107, "magnetic_order": "none"}, "run_times": {"this_property": ["Our DFT code, r²SCAN single point with Bader charges (14 atoms, 7×7×7 k-mesh): 10 s on 16 vCPUs (AMD EPYC)."]}}